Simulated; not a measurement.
{"formula": "Sr6Sb2PS", "space_group": "P2_1/c", "property": "electric field gradients and quadrupole couplings", "method": {"name": "r²SCAN+rVV10", "program": "dft", "known_error": "In our tests on 74 crystals, none a known magnet or with a U, 83 quadrupole couplings lay typically 10% from the measured ones, but small ones can be far off, and in four salts with nearly degenerate d orbitals Fe's Mössbauer splittings were mostly 1.6 to 3 times too large."}, "notes": ["The gradients are for atoms at rest. Vzz is the tensor's principal value of largest size. A coupling is the size of eQVzz/h, for the isotope's tabulated quadrupole moment Q (Stone, IAEA, INDC(NDS)-0833, 2021). A site's number counts its element's sites in the structure's order.", "Spin–orbit coupling is left out, which can move the gradients at and beside Sb. In our tests it moved some heavy elements' by next to nothing, and Bi's in Bi₂Se₃ by over half.", "The gradients are those of the magnetic state, whose order, uneven filling of the orbitals or slight distortion can give a site a gradient or an asymmetry that the structure's symmetry forbids. Where it makes a site's atoms differ, the largest is given. An NQR line leaves out the hyperfine field of that order, which would split it."], "caution": "Some of these results are doubtful; see the notes after them.", "structure": {"cell": {"a": 7.524, "b": 8.509, "c": 13.288, "beta": 124.31}, "sites": [["Sr", "4e", 0.124, 0.0458, 0.2496], ["Sr", "4e", 0.2385, 0.6933, 0.0603], ["Sr", "4e", 0.382, 0.1871, 0.0617], ["Sb", "4e", 0.2889, 0.0943, 0.7479], ["P", "2a", 0, 0, 0], ["S", "2d", 0.5, 0, 0.5]], "relaxed_in": "r²SCAN+rVV10", "starting_structure": "a calculated one from the Alexandria database"}, "values": {"sites": {"Sr1": {"Vzz_1e21_V_per_m2": 6.62, "asymmetry": 0.72, "isotope": "87Sr", "quadrupole_coupling_size_MHz": 48.8, "highest_NQR_line_MHz": 7.79}, "Sr2": {"Vzz_1e21_V_per_m2": -8.01, "asymmetry": 0.06, "isotope": "87Sr", "quadrupole_coupling_size_MHz": 59.0, "highest_NQR_line_MHz": 9.84}, "Sr3": {"Vzz_1e21_V_per_m2": -6.22, "asymmetry": 0.21, "isotope": "87Sr", "quadrupole_coupling_size_MHz": 45.9, "highest_NQR_line_MHz": 7.62}, "Sb": {"Vzz_1e21_V_per_m2": -6.56, "asymmetry": 0.55, "Vzz_axis": "towards a neighbouring Sr", "isotope": "121Sb", "quadrupole_coupling_size_MHz": 86.2, "highest_NQR_line_MHz": 24.6}, "P": {"Vzz_1e21_V_per_m2": -2.26, "asymmetry": 0.87}, "S": {"Vzz_1e21_V_per_m2": -2.05, "asymmetry": 0.84, "isotope": "33S", "quadrupole_coupling_size_MHz": 3.44, "highest_NQR_line_MHz": 1.91}}}, "ground_state": {"method": "r²SCAN+rVV10", "program": "dft", "energy_above_hull_meV_per_atom": 94, "magnetic_order": "ferromagnetic", "kind_of_order_is_decided_in_this_method": false}, "notes_on_the_results": {"notes": ["By Löwdin's projections, Sb's p orbital along the axis of Vzz holds 1.36 electrons, and the two across it 1.33 each on average. These counts move charge from anions to cations, so they compare only between sites with like neighbours, and to about 0.03 electron. In our tests an imbalance of under 0.2 electron followed the gradient poorly.", "At Sr1, Sr2, Sr3, P and S, a coarser mesh of k-points may change the gradient by up to a quarter, or by 0.04 × 10²¹ V/m² where it is small.", "Where the asymmetry is near 1, Vzz's sign and axis say little.", "The remaining notes are on the crystal's structure and ground state.", "DFT often gives a metal weak moments that the real one lacks, so this one's may not be real."]}, "run_times": {"this_property": ["r²SCAN+rVV10 single point with electric field gradients, 2 runs (20 atoms, spin-polarised): 1.9 min (140 k-points) and 2.1 min (294 k-points) on 16 vCPUs (Intel Xeon).", "r²SCAN+rVV10 single point (20 atoms, 140 k-points, spin-polarised): 3.0 min on 16 vCPUs (Intel Xeon).", "Together these used 1.9 vCPU-hours."]}}